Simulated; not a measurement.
{"formula": "La3Ni2P2N3", "space_group": "I4/mmm", "property": "relaxed structure and formation energy", "method": {"name": "r²SCAN", "program": "dft", "known_error": "On compounds other than oxides and halides in our tests, it missed measured formation enthalpies by 0.06 eV per atom and volumes by 1.6% on average. Its competing phases and elements may have used any of our builds. Put on one zero, their energies agreed within 0.13 meV per atom in nine of ten, but about one magnetic run in fifty ended in another state."}, "notes": ["A learned potential took the relaxation's first steps, and DFT finished it. No distortion of lower symmetry was looked for, except any that an order of spins or orbitals brings, so the crystal may be unstable against one.", "The hull is built from a list of measured and predicted phases of these elements, in the same method. Most of those were relaxed by a learned potential and then loosely by DFT, which in a few left the potential's cell as it was.", "In our tests the cohesive energies of 22 transition metals missed by 0.4 eV per atom on average, and a compound carries its elements' errors in proportion.", "The states at the Fermi level are averaged over about 0.1 eV.", "A label such as La1 counts that element's sites, in the structure's order.", "Our list of phases has no other structure of this formula, so none was compared."], "values": {"formation_energy_eV_per_atom": -1.358, "energy_above_hull_meV_per_atom": 0, "cohesive_energy_eV_per_atom": 5.58, "band_gap_eV": 0.0, "states_at_fermi_level_per_eV_per_atom": 0.35, "unenhanced_sommerfeld_coefficient_mJ_per_K2_per_mol_of_atoms": 0.81, "density_g_per_cm3": 6.85, "volume_Å3_per_atom": 15.47, "magnetic_order": "none", "dimensions_of_bonding": 3, "is_polar": false, "nearest_neighbours_Å": {"P–N": 1.71, "Ni–P": 2.24, "La–N": 2.47}, "neighbours": {"La1": "6 N (2 at 2.47 and 4 at 2.69 Å) and 12 La (8 at 3.77 and 4 at 3.80 Å) [LaN₆ octahedron]", "La2": "5 N (1 at 2.64 and 4 at 2.69 Å), 4 P at 3.10 Å, 4 Ni at 3.31 Å and 8 La (4 at 3.77 and 4 at 3.80 Å) [1 more P at 3.88 Å]", "Ni": "4 P at 2.24 Å, 4 Ni at 2.69 Å and 4 La at 3.31 Å [NiP₄ tetrahedron, angles 106 to 117°]", "P": "1 N at 1.71 Å, 4 Ni at 2.24 Å and 4 La at 3.10 Å", "N1": "6 La (2 at 2.64 and 4 at 2.69 Å)", "N2": "1 P at 1.71 Å and 5 La (1 at 2.47 and 4 at 2.69 Å)"}, "lowest_mixture_of_other_formulas": [{"formula": "LaNiPN", "space_group": "P4/nmm", "share_of_atoms": 0.8, "formation_energy_eV_per_atom": -1.299, "structure_is_from": "Alexandria"}, {"formula": "LaN", "space_group": "I4mm", "share_of_atoms": 0.2, "formation_energy_eV_per_atom": -1.531, "structure_is_from": "our own calculations"}], "energy_above_that_mixture_meV_per_atom": -13}, "structure": {"cell": {"a": 3.803, "c": 21.396}, "sites": [["La", "2a", 0, 0, 0], ["La", "4e", 0, 0, 0.3766], ["Ni", "4d", 0, 0.5, 0.25], ["P", "4e", 0, 0, 0.1951], ["N", "2b", 0, 0, 0.5], ["N", "4e", 0, 0, 0.1152]], "relaxed_in": "r²SCAN", "before_relaxation": {"source": "a guess, made by putting other elements into another crystal's structure, and relaxing or resizing it with learned potentials", "space_group": "I4/mmm", "cell": {"a": 3.807, "c": 21.497}, "sites": [["La", "2a", 0, 0, 0], ["La", "4e", 0, 0, 0.3764], ["Ni", "4d", 0, 0.5, 0.25], ["P", "4e", 0, 0, 0.1948], ["N", "2b", 0, 0, 0.5], ["N", "4e", 0, 0, 0.1151]]}}, "notes_on_the_results": {"notes": ["Through its 6 N, La1 shares edges with 12 La, and corners with 4 La (La–N–La 180°). Through its 5 N, La2 shares edges with 8 La, and corners with 5 La (La–N–La 173 to 180°). That count leaves out Ni and P.", "The formation energy is relative to double hcp La, ferromagnetic fcc Ni, black P (measured enthalpies usually start from red P or else from white P, which lies higher) and N₂ molecules.", "The LaN in the mixture lies 12 meV per atom below a measured form, which is in space group Fm-3m (COD 1537959).", "The relaxed crystal is itself among the listed phases, one built by analogy with a form of La₃Ni₂Si₂N₃.", "No lower state came from starting with parallel or opposed spins."]}, "run_times": {"relaxation_and_ground_state": ["The learned potential PET-OMat, first guess at the structure, which DFT may not use (10 atoms): 8 s on 4 vCPUs (Intel Xeon).", "r²SCAN single point, 9 runs: from 8 s (10 atoms, 243 k-points, light settings) to 29 s (20 atoms, 100 k-points, spin-polarised, light settings) on 4 vCPUs (AMD EPYC), summing to 2.4 min.", "r²SCAN single point, 2 runs (20 atoms, 100 k-points, spin-polarised, light settings): 13 to 14 s each on 16 vCPUs (AMD EPYC).", "r²SCAN relaxation (10 atoms, 256 k-points, 6 steps): 28 s on 4 vCPUs (AMD EPYC).", "r²SCAN single point with band energies (10 atoms, 288 k-points, bands at 152 k-points): 12 s on 16 vCPUs (AMD EPYC).", "Together these used 22 vCPU-minutes."]}}